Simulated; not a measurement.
{"formula": "SrCaPu2Te4", "space_group": "P2/m", "property": "band gap", "method": {"name": "HSE06, without phonons or spin–orbit coupling", "program": "dft", "known_error": "In our tests HSE06 left no gap in two magnets that are measured to have one of about 1 eV or more."}, "notes": ["The calculation keeps the crystal's symmetry, so it could miss a gap that needs orbitals or charges to order, or atoms to pair.", "The remaining notes are on the crystal's structure and ground state.", "A partly filled 5f shell has several states in r²SCAN, and a calculation can end in one that is up to 0.1 eV per atom above the lowest, with another gap and another ranking of the magnetic orders. In our tests, r²SCAN's volumes for metals with moments on plutonium ran from 6% too small to 10% too large.", "The ground state's moments on plutonium are the spins alone, without the orbital moments that spin–orbit coupling brings. The real moments on plutonium, and their order, may be quite different, and in many such metals they vanish.", "DFT can miss strong correlation in the 5f bands of plutonium, so the real states at the Fermi level may be quite different.", "r²SCAN+rVV10 can give a metal moments that are too large, or that the real one lacks, and can choose the wrong order."], "values": {"band_gap_eV": 0.0}, "structure": {"cell": {"a": 7.833, "b": 4.52, "c": 7.929, "beta": 109.22}, "sites": [["Sr", "1a", 0, 0, 0], ["Ca", "1e", 0.5, 0.5, 0], ["Pu", "1f", 0, 0.5, 0.5], ["Pu", "1g", 0.5, 0, 0.5], ["Te", "2m", 0.2552, 0, 0.7488], ["Te", "2n", 0.2574, 0.5, 0.2556]], "relaxed_in": "r²SCAN+rVV10", "starting_structure": "a calculated one from the Alexandria database"}, "ground_state": {"method": "r²SCAN+rVV10", "program": "dft", "energy_above_hull_meV_per_atom": 32, "band_gap_eV": 0.0, "band_gap_with_spin_orbit_eV": 0.0, "magnetic_order": "antiferromagnetic"}, "run_times": {"this_property": ["HSE06 single point with band energies, 4 runs (16 atoms, 32 k-points, bands at 8 k-points, spin-polarised): 53 min to 2.3 h each on 32 vCPUs (Intel Xeon), summing to 5.7 h.", "PBEsol+U single point, 3 runs (16 atoms, 6 k-points, spin-polarised): 26 s to 8.3 min each on 4 vCPUs (Intel Xeon), summing to 9.4 min.", "PBEsol+U search for the lowest filling of the orbitals (16 atoms, 6 k-points, spin-polarised, light settings): 9.2 min on 4 vCPUs (Intel Xeon).", "HSE06 single point with band energies, with its SCF unconverged (16 atoms, 32 k-points, bands at 8 k-points, spin-polarised): 4.0 min on 32 vCPUs (Intel Xeon).", "Together these used 186 vCPU-hours."]}}